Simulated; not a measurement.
{"formula": "Sc4RuBi", "space_group": "C2/c", "property": "plasma frequency and Fermi velocity", "method": {"name": "r²SCAN", "program": "The DFT code and BoltzTraP2 26.3.1", "known_error": "In our tests on 28 metals, its plasma frequencies missed the measured ones by 13% in the median and were mostly too high, most of all in the magnets Fe and FeSn, at 1.7 and 2.6 times the measured."}, "notes": ["BoltzTraP2 interpolated the bands from 632 irreducible k-points. The sums over the Fermi surface are at 300 K, without spin–orbit coupling. The plasma frequency is Drude's, unscreened. All electrons are taken to have one mean free path λ, which isn't calculated. Correlations that make electrons heavier are left out.", "These are the figures of the magnetic order that is given, and can change much with that order."], "caution": "The crystal's structure or ground state is in some doubt; see the notes after the results.", "values": {"plasma_frequency_eV": 1.56, "rms_fermi_velocity_1e5_m_per_s": 1.73, "resistivity_times_mean_free_path_1e-16_ohm_m2": 38.0, "lowest_plasma_frequency_eV": 1.11, "highest_plasma_frequency_eV": 2.0, "resistivity_times_mean_free_path_along_best_axis_1e-16_ohm_m2": 24.1, "resistivity_times_mean_free_path_along_worst_axis_1e-16_ohm_m2": 70.7, "spin_polarisation_of_current_percent": -34}, "structure": {"cell": {"a": 8.51, "b": 12.591, "c": 5.822, "beta": 114.49}, "sites": [["Sc", "8f", 0.1081, 0.167, 0.0693], ["Sc", "8f", 0.2283, 0.4285, 0.3476], ["Ru", "4e", 0, 0.0002, 0.25], ["Bi", "4e", 0, 0.6283, 0.25]], "relaxed_in": "r²SCAN", "starting_structure": "a calculated one from the Alexandria database"}, "ground_state": {"method": "r²SCAN", "program": "dft", "energy_above_hull_meV_per_atom": 58, "magnetic_order": "ferromagnetic", "kind_of_order_is_decided_in_this_method": false}, "notes_on_the_results": {"notes": ["The plasma frequency is 2.00 eV at 16° from [10−1], 1.44 at 7° from [101] and 1.11 along b, with a root mean square of 1.56.", "The resistivity times λ is 24.1 × 10⁻¹⁶ Ω m² at 18° from [10−1], 43.0 at 5° from [101] and 70.7 along b, with a harmonic mean of 38.0.", "The mean plasma frequency is 0.90 eV for the majority spin and 1.28 eV for the minority spin, which add in squares. In these sums the two spins have 0.36 and 0.37 states per eV and atom, with root-mean-square velocities of 1.41 and 1.99 × 10⁵ m/s. With one relaxation time, the current's spin polarisation is 34%, in favour of the minority spin.", "The remaining notes are on the crystal's structure and ground state.", "The magnetic order is undecided, since the lowest states are too close to rank with confidence. DFT often gives a metal weak moments that the real one lacks, so this one's may not be real."]}, "run_times": {"this_property": ["r²SCAN single point with band energies, 5 runs (12 atoms, 320 k-points, spin-polarised): from 54 s (bands at 632 k-points) to 1.7 min (bands at 320 k-points) on 16 vCPUs (AMD EPYC), summing to 6.4 min.", "BoltzTraP2, band interpolation and Boltzmann transport, 3 runs (12 atoms): from 4 s (17 bands, 89 irreducible k-points) to 5 s (18 bands, 632 irreducible k-points) on 4 vCPUs (AMD EPYC), summing to 13 s.", "Together these used 1.7 vCPU-hours."]}}